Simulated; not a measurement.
{"formula": "BaYAuSeS2", "space_group": "Cmcm", "property": "spin–orbit splittings at the band edges", "method": {"name": "r²SCAN with spin–orbit coupling", "program": "dft", "known_error": "In our tests on 11 semiconductors with no atom heavier than tellurium, r²SCAN's split-off energies were typically 5% under the measured ones (in Carrier and Wei, arXiv:cond-mat/0403409), while its gaps are usually too narrow, and its spin splittings have had only one test against measurement (Sakano et al., arXiv:1205.3005)."}, "notes": ["The bands, and so the gap, were made self-consistent with spin–orbit coupling, with no atom moved.", "The crystal has an inversion, which with time reversal keeps every level twofold, so no band's spins are split.", "Coordinates of k are in the reciprocal axes of the conventional cell.", "The remaining notes are on the crystal's structure and ground state.", "The gap in r²SCAN+rVV10 is typically 20 to 30% too narrow, by our tests."], "values": {"r²SCAN_gap_without_the_coupling_eV": 1.82, "r²SCAN_gap_with_the_coupling_eV": 1.79, "valence_top_at": "Γ", "conduction_bottom_at": "near k = (0, 0.83, 0)", "valence_spin_splitting_meV": 0, "valence_spin_splitting_coefficient_α_eV_Å": 0, "conduction_spin_splitting_meV": 0, "conduction_spin_splitting_coefficient_α_eV_Å": 0}, "structure": {"cell": {"a": 4.108, "b": 13.908, "c": 10.513}, "sites": [["Ba", "4c", 0, 0.2426, 0.25], ["Y", "4a", 0, 0, 0], ["Au", "4c", 0, 0.5399, 0.25], ["Se", "4c", 0, 0.9173, 0.25], ["S", "8f", 0, 0.3676, 0.5504]], "relaxed_in": "r²SCAN+rVV10", "starting_structure": "a calculated one from the Open Quantum Materials Database"}, "ground_state": {"method": "r²SCAN+rVV10", "program": "dft", "energy_above_hull_meV_per_atom": 80, "magnetic_order": "none"}, "notes_on_the_results": {"notes": ["Without the coupling, neither edge is a threefold level that lies clear of the other bands, so no split-off energy is given."]}, "run_times": {"this_property": ["r²SCAN single point, 2 runs (12 atoms): 13 s (48 k-points) and 15 s (144 k-points) on 4 vCPUs (AMD EPYC).", "r²SCAN single point with band energies, 2 runs (12 atoms, 48 k-points): 11 s (bands at 8 k-points) and 22 s (bands at 52 k-points) on 4 vCPUs (AMD EPYC).", "r²SCAN+SOC single point with band energies (12 atoms, 48 k-points, with a search for the band edges over many further k-points): 19 s on 16 vCPUs (AMD EPYC).", "Together these used 9.1 vCPU-minutes."]}}